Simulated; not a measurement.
{"formula": "Mn2SiO4", "space_group": "P2_12_12_1", "property": "relaxed structure and ground state", "method": {"name": "RPBE", "program": "dft", "in_general": "The crystal is relaxed with density functional theory in a plane-wave PAW code, using RPBE, a GGA functional, with spin. DFT starts from a learned potential's guess (PET-MAD or PET-OMat) where that lies near the starting structure, and from the starting structure too where the guess goes far. A few collinear magnetic orders are tried wherever a moment survives, and the relaxation keeps the starting symmetry unless such an order lowers it. All this is at 0 K, for perfectly ordered crystals, without zero-point energy, spin–orbit coupling, a Hubbard U or long-range dispersion forces."}, "caution": "Some of these results are doubtful; see the notes after them.", "values": {"volume_Å3_per_atom": 12.73, "density_g_per_cm3": 3.76, "formation_energy_eV_per_atom": -1.881, "band_gap_eV": 1.55, "least_direct_gap_eV": 1.55, "magnetic_order": "antiferromagnetic", "net_spin_moment_μB_per_formula_unit": 0.0, "largest_atomic_spin_moment_μB": 4.04}, "structure": {"cell": {"a": 5.042, "b": 6.264, "c": 11.289}, "sites": [["Mn", "4a", 0.0211, 0.1818, 0.2169], ["Mn", "4a", 0.024, 0.556, 0.9525], ["Si", "4a", 0.052, 0.5536, 0.6485], ["O", "4a", 0.1611, 0.3547, 0.5639], ["O", "4a", 0.1702, 0.7791, 0.5914], ["O", "4a", 0.2154, 0.5437, 0.7793], ["O", "4a", 0.2294, 0.9548, 0.332]], "relaxed_in": "RPBE", "starting_structure": "a measured one from the Crystallography Open Database", "before_relaxation": {"space_group": "Pnma", "cell": {"a": 10.6, "b": 6.258, "c": 4.903}, "sites": [["Mn", "4a", 0, 0, 0], ["Mn", "4c", 0.2197, 0.25, 0.488], ["Si", "4c", 0.4034, 0.25, 0.9275], ["O", "4c", 0.044, 0.25, 0.711], ["O", "4c", 0.4069, 0.25, 0.2577], ["O", "8d", 0.1636, 0.5417, 0.2874]]}}, "measured": ["The calculation began from the structure of COD 9015849 (Yamazaki and Toraya, Journal of Applied Crystallography, 1999, doi:10.1107/S0021889898010206)."], "notes_on_the_results": {"notes": ["Relaxed Mn₂SiO₄: space group P2_12_12_1, 28 atoms in the primitive cell, 12.73 Å³ per atom, 3.76 g/cm³", "The crystal began in space group Pnma with 28 atoms in the primitive cell, and lost some of that symmetry.", "Neighbours: Mn1 has 5 O at 2.09 to 2.28 Å [distorted MnO₅ square pyramid]. Mn2 has 5 O (4 at 2.05 to 2.18 and 1 at 2.82 Å) [1 more O at 3.04 Å]. Si has 4 O (1 at 1.64, 2 at 1.66 and 1 at 1.69 Å) [SiO₄ tetrahedron, angles 101 to 116°]. O1 and O2 have 1 Si at 1.66 Å and 2 Mn at 2.05 to 2.12 Å. O3 has 1 Si at 1.69 Å and 3 Mn (1 at 2.09, 1 at 2.18 and 1 at 2.28 Å). O4 has 1 Si at 1.64 Å and 3 Mn (1 at 2.19, 1 at 2.20 and 1 at 2.82 Å). The shortest Mn–Si distance is 2.82 Å, Mn–Mn 3.23 Å and Si–Si 3.92 Å.", "DFT ends in this structure from a learned potential's guess, which lay near the starting structure.", "Formation energy: −1.881 eV per atom, from α-Mn (space group I-43m, taken as ferrimagnetic, unlike the real metal), Si (space group Fd-3m) and O₂ molecules.", "Magnetism: antiferromagnetic, with no net moment. Spins are opposed in all of the Mn1–Mn1 pairs at 3.23 Å and in all of the Mn1–Mn2 pairs at 3.49 Å. The moments within atomic spheres, whose radii are about 0.4 of each atom's shortest bond and so grow with it, are Mn1 ±4.04, Mn2 ±3.99, O3 ±0.03 μB.", "This is the lowest state found from 51 collinear starts. On one structure from earlier in the search, far from the final one, rougher runs with fewer k-points give the states these energies in meV per Mn, by the share of Mn–Mn pairs that are opposed: none at 3.13 Å, all at 3.67 Å, none at 3.71 Å, all at 4.16 Å, none at 5.55 Å, none at 6.16 Å and all at 6.18 Å, −45; this order (all at 3.13 Å, half at 3.67 Å, half at 3.71 Å, all at 4.16 Å, all at 5.55 Å, half at 6.16 Å and all at 6.18 Å), −44; all at 3.13 Å, half at 3.67 Å, half at 3.71 Å, all at 4.16 Å, all at 5.55 Å, half at 6.16 Å and none at 6.18 Å, −44; all at 3.13 Å, half at 3.67 Å, half at 3.71 Å, all at 4.16 Å, none at 5.55 Å, half at 6.16 Å and none at 6.18 Å, −43; parallel, 0. With each relaxed and with the full k-points, this state lies 58 meV per Mn below parallel spins. The order that is lowest in the list ends 8.8 meV per Mn above this one. The list leaves out further states, from −38 up.", "By our own fit to the orders' energies, the couplings compete. So a non-collinear order, which this search leaves out, is likely to be lower on the undistorted crystal, although this order's distortion can make up for that.", "Band gap (RPBE): 1.55 eV, direct, at Γ."]}, "run_times": {"this_calculation": ["The learned potential PET-OMat, first guess at the structure, which DFT may not use (28 atoms): 11 s on 4 vCPUs (Intel Xeon).", "RPBE single point, 43 runs (spin-polarised): from 14 s to 58 s (both of those: 28 atoms, 16 k-points, light settings) on 4 vCPUs, summing to 21 min.", "RPBE single point, 20 runs (spin-polarised): from 9 s (56 atoms, 12 k-points, light settings) to 92 s (28 atoms, 120 k-points) on 16 vCPUs, summing to 9.9 min.", "RPBE relaxation, 7 runs (28 atoms, spin-polarised): from 31 s (36 k-points, 7 steps) to 5.3 min (36 k-points, 22 steps) on 16 vCPUs, summing to 13 min.", "RPBE single point with band energies, 2 runs (28 atoms, 120 k-points, spin-polarised): 76 s (bands at 5 k-points) and 2.4 min (bands at 88 k-points) on 16 vCPUs (Intel Xeon).", "Together these used 8.4 vCPU-hours."]}}